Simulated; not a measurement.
{"formula": "Mg3W2Al18", "space_group": "Fd-3m", "property": "electric field gradients and quadrupole couplings", "method": {"name": "r²SCAN", "program": "dft", "known_error": "In our tests on 74 crystals, 83 quadrupole couplings of various elements lay typically 10% from the measured ones, and within 25% four times in five, though small ones can be far off."}, "notes": ["The gradients are for atoms at rest. Vzz is the tensor's principal value of largest size. A coupling is the size of eQVzz/h, for the isotope's tabulated quadrupole moment Q (Stone, IAEA, INDC(NDS)-0833, 2021). A site's number counts its element's sites in the structure's order.", "Spin–orbit coupling is left out, which can move the gradients at and beside W. In our tests it moved some heavy elements' by next to nothing, and Bi's in Bi₂Se₃ by over half.", "We haven't compared a gradient at W with measurement, so the known error doesn't cover it."], "caution": "Some of these results are doubtful; see the notes after them.", "values": {"sites": {"Mg1": {"Vzz_1e21_V_per_m2": 0.0}, "Mg2": {"Vzz_1e21_V_per_m2": 0.07, "asymmetry": 0.0, "isotope": "25Mg", "quadrupole_coupling_size_MHz": 0.341, "highest_NQR_line_MHz": 0.102}, "W": {"Vzz_1e21_V_per_m2": -6.16, "asymmetry": 0.0}, "Al1": {"Vzz_1e21_V_per_m2": -4.57, "asymmetry": 0.14, "Vzz_axis": "along ⟨110⟩ (towards a neighbouring W)", "isotope": "27Al", "quadrupole_coupling_size_MHz": 16.2, "highest_NQR_line_MHz": 4.84}, "Al2": {"Vzz_1e21_V_per_m2": 1.16, "asymmetry": 0.5, "Vzz_axis": "along ⟨110⟩", "isotope": "27Al", "quadrupole_coupling_size_MHz": 4.12, "highest_NQR_line_MHz": 1.18}}}, "structure": {"origin_choice": 2, "cell": {"a": 14.577}, "sites": [["Mg", "8a", 0.125, 0.125, 0.125], ["Mg", "16c", 0, 0, 0], ["W", "16d", 0.5, 0.5, 0.5], ["Al", "48f", 0.4829, 0.125, 0.125], ["Al", "96g", 0.0588, 0.0588, 0.3235]], "relaxed_in": "r²SCAN", "starting_structure": "a calculated one from the Materials Project"}, "ground_state": {"method": "r²SCAN", "program": "dft", "energy_above_hull_meV_per_atom": 0, "magnetic_order": "none"}, "notes_on_the_results": {"notes": ["At Al2, a coarser mesh of k-points changes the gradient by 5%.", "By Löwdin's projections, Al1's p orbital along the axis of Vzz holds 0.82 electrons, and the two across it 0.64 each on average; Al2's p orbital along the axis of Vzz holds 0.79 electrons, and the two across it 0.78 each on average. These counts move charge from anions to cations, so they compare only between sites with like neighbours, and to about 0.03 electron. In our tests an imbalance of under 0.2 electron followed the gradient poorly.", "At Mg2 and W, a coarser mesh of k-points may change the gradient by up to a quarter, or by 0.04 × 10²¹ V/m² where it is small."]}, "run_times": {"this_property": ["r²SCAN single point with electric field gradients, 2 runs (46 atoms): 7 s (5×5×5 k-mesh) and 10 s (4×4×4 k-mesh) on 16 vCPUs (AMD EPYC).", "r²SCAN single point (46 atoms, 5×5×5 k-mesh): 13 s on 16 vCPUs (AMD EPYC).", "Together these used 8.0 vCPU-minutes."]}}